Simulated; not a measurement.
{"formula": "AlTa3(PO4)6", "space_group": "R3", "property": "band gap under pressure", "method": {"name": "r²SCAN, from cells of slightly less and more volume with the shape and atoms relaxed, at 0 K", "program": "dft", "known_error": "In our tests of r²SCAN on nine mostly stiff crystals without moments, the gap's dE/d ln V was on average 1.0 eV from the measured one and its dE/dP 7 meV per GPa, though a soft crystal's error per GPa can be many times that."}, "notes": ["The slopes leave out spin–orbit coupling, which can change them.", "The remaining notes are on the crystal's structure and ground state.", "In a wide-gap oxide of Ti, V, Nb, Ta, Mo or W, the gap in r²SCAN is typically 0 to 15% below the measured edge of absorption, by our tests."], "caution": "Some of these results are doubtful; see the notes after them.", "values": {"gap_slope_with_pressure_meV_per_GPa": null, "gap_slope_with_log_volume_eV": null, "least_direct_gap_slope_with_log_volume_eV": null, "hydrostatic_bulk_modulus_GPa": 84.7}, "structure": {"cell": {"a": 8.584, "c": 22.076}, "sites": [["Al", "3a", 0, 0, 0.0004], ["Ta", "3a", 0, 0, 0.2169], ["Ta", "3a", 0, 0, 0.4994], ["Ta", "3a", 0, 0, 0.7151], ["P", "9b", 0.0045, 0.7272, 0.1042], ["P", "9b", 0.0144, 0.296, 0.6083], ["O", "9b", 0.0183, 0.1975, 0.265], ["O", "9b", 0.0324, 0.2005, 0.5517], ["O", "9b", 0.0357, 0.8303, 0.7633], ["O", "9b", 0.0415, 0.844, 0.0501], ["O", "9b", 0.1641, 0.6927, 0.8294], ["O", "9b", 0.1668, 0.4674, 0.329], ["O", "9b", 0.1645, 0.6966, 0.1156], ["O", "9b", 0.1799, 0.4722, 0.6177]], "relaxed_in": "r²SCAN", "starting_structure": "a guess, made by putting other elements into another crystal's structure, and relaxing or resizing it with learned potentials"}, "ground_state": {"method": "r²SCAN", "program": "dft", "energy_above_hull_meV_per_atom": 0, "band_gap_eV": 4.2, "band_gap_with_spin_orbit_eV": 4.13, "magnetic_order": "none"}, "notes_on_the_results": {"notes": ["With 2% less and more volume (steps of 0.02 in ln V), and the shape and atoms relaxed, the pressure changes by +1.41 and −1.98 GPa, which is a bulk modulus of 84.7 GPa. Each 1% of volume changes a by 0.06% and c by 0.88%.", "The r²SCAN gap changes by +73 meV when squeezed and by −45 meV when stretched. Those make no single slope. The squeezed side alone gives a dE/d ln V of −3.63 eV and the stretched side −2.25, and neither counts as a result.", "The least direct gap changes by +60 meV when squeezed and by −45 meV when stretched. Those make no single slope. The squeezed side alone gives a dE/d ln V of −2.98 eV and the stretched side −2.24, and neither counts as a result."]}, "run_times": {"this_property": ["r²SCAN relaxation in a fixed cell, 7 runs (34 atoms, 98 k-points): from 34 s (6 steps) to 58 s (7 steps) on 16 vCPUs (AMD EPYC), summing to 4.9 min.", "r²SCAN single point with band energies, 3 runs (34 atoms, bands at 30 k-points): from 16 s (3×3×3 k-mesh) to 19 s (25 k-points) on 16 vCPUs (AMD EPYC), summing to 51 s.", "Together these used 91 vCPU-minutes."]}}